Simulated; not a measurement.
{"formula": "MnCuZn2", "space_group": "P4/mmm", "property": "orbital make-up of the electronic states", "method": {"name": "r²SCAN, with Löwdin's projections of the states", "program": "our DFT code", "known_error": "In our tests on 61 crystals, our DFT code and VASP agreed within 0.05 eV on a centre and 1 point on a share nine times in ten, but another choice of orbitals often changes a share by 10 to 60% of itself, and typically moves a centre by 0.1 eV, or by 0.3 for an early metal's d and 0.7 for a metal's p."}, "notes": ["Our DFT code projects the states on free atoms' orbitals, made orthogonal by Löwdin's method, and our own script averages over energy, so counts and shares are approximate.", "A shell's centre is the mean energy of the middle 80% of its filled states, over all its element's atoms, and its marks are the means around their 10% and 90% points. Its count includes its share of the bonds, so a formally empty shell has one too.", "In our tests against measurement (in arXiv:1505.05245 and arXiv:2007.11150), r²SCAN put the d states of Zn and Cd 1.6 to 3.2 eV too high.", "Energies are from the Fermi level, and states are counted down to −12 eV, or −17 for Zn 3d. A shell may have gaps between its marks, so its centre is a mean and needn't be a level. Weight in a distant band can pull a mark far out, and the centre too.", "Densities of states are of both spins, and are converged to about 5%, except beside narrow peaks and in dips. Those at the Fermi level are averaged over about 0.1 eV, so beside a steep edge they take in its tail.", "The remaining notes are on the crystal's structure and ground state.", "r²SCAN can give a metal moments that are too large, or that the real one lacks, and can choose the wrong order."], "caution": "Some of these results are doubtful; see the notes after them.", "structure": {"cell": {"a": 2.826, "c": 6.722}, "sites": [["Mn", "1a", 0, 0, 0], ["Cu", "1b", 0, 0, 0.5], ["Zn", "2h", 0.5, 0.5, 0.2691]], "relaxed_in": "r²SCAN", "starting_structure": "a guess, made by putting other elements into a known structure and scaling its cell"}, "values": {"filled_shells": {"Mn 3d": {"electrons_per_atom": 5.7, "centre_eV": -3.12, "lower_mark_eV": -4.7, "upper_mark_eV": -1.3}, "Cu 3d": {"electrons_per_atom": 9.8, "centre_eV": -3.35, "lower_mark_eV": -4.5, "upper_mark_eV": -2.6}, "Zn 3d": {"electrons_per_atom": 10.0, "centre_eV": -7.64, "lower_mark_eV": -8.0, "upper_mark_eV": -7.1}}, "states_at_the_fermi_level_per_eV_per_atom": 0.33, "mean_states_per_eV_per_atom_in_ranges_from_the_fermi_level": {"−1.5 to 0 eV": 0.38, "−0.3 to 0 eV": 0.34, "0 to 0.3 eV": 0.44, "0 to 1.5 eV": 0.38}, "shares_at_the_fermi_level_percent": {"Mn 3d": 36, "Cu 3d": 5, "Zn 3d": 1, "the rest": 57}, "states_at_the_fermi_level_per_eV_per_atom_of_its_element": {"Mn 3d": 0.48, "Cu 3d": 0.069, "Zn 3d": 0.009}}, "ground_state": {"method": "r²SCAN", "program": "our DFT code", "energy_above_hull_meV_per_atom": 24, "magnetic_order": "antiferromagnetic"}, "notes_on_the_results": {"notes": ["Within 1.5 eV of the Fermi level the density of states, per eV and atom and averaged over about 0.1 eV, is highest (0.54) at +0.30 eV. Within 1.5 eV of the Fermi level it is lowest (0.24) at the upper end of that range.", "The rest of the states lies in shells that aren't named, such as most elements' outer s, or in no orbital, as between the atoms. At the Fermi level it is so large that the named shells are a poor description. Most metals' empty p shells aren't projected on, so their neighbours' counts and shares take in part of that weight."]}, "run_times": {"this_property": ["Our DFT code, r²SCAN single point with density of states (8 atoms, 507 k-points, 2,645-point k-mesh for the density of states, spin-polarised): 15 s on 16 vCPUs (AMD EPYC)."]}}